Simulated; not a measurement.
{"material": "amorphous SiO₂/largely crystalline HfO₂ with an oxide layer of 75% Lu and 25% Gd", "family": "dipole layers between amorphous silica and largely crystalline hafnia", "design": {"dopant": "Lu", "codopant": "Gd", "share": 25}, "added_cations_1e14_per_cm2": {"Gd": 1.81, "Lu": 5.44}, "method": "Learned potentials made this structure. NEP89 quenched the two films, and PET-MAD relaxed them, and then, with every mass set to 25 u, melted the middle of the stack at 5000 K, held it at 3200 K for 4.5 ps, cooled it to 1400 K in 9 ps and then to 100 K, and relaxed it. r²SCAN in VASP at 420 eV (PAW, Γ point, dipole correction) then relaxed it for up to 12 steps, towards 0.12 eV/Å. Atoms tagged 0 stayed where the potentials put them, and those tagged 2 moved as one body. A threshold shift is the vacuum step of a blank, which is the same stack with a layer of HfO₂, less this stack's. The learned potential is poor for open 4f shells, so it melted Y in place of Gd, and only the DFT relaxation tells the two apart. There Gd is trivalent, with its 4f electrons held in the core, so their levels are left out of the gap. Our DFT code has no PAW file of Eu, Gd or Yb with 4f in the core, so VASP calculated these cells. The undoped ones are our DFT code's.", "check_against_measurements": "This method missed its check: for six elements, differences between mean shifts were 0.32 V off, where 0.25 was allowed and predicting no change gives 0.44. That supports a large change's direction, and not its size. The other quantities are unchecked. Measured with Gd alone, in other stacks: about −0.35 V from a cap of unknown dose, though +0.11 V without the gate's silicon overlayer (Caraveo-Frescas et al., Applied Physics Letters, 2012). No measured shift was compared for Lu.", "limits": "There is no silicon channel, gate metal or fixed charge, and the layer was put at the interface by hand. The potentials have no explicit long-range electrostatics. PET-MAD's energies favour large dipoles more than r²SCAN's do, so it probably exaggerates differences between layers. The slab's free faces can set its gap. The melt's height is fixed by an assumed volume for each oxide, which the added thickness mostly repeats.", "note": "This is one small glass. Its step scatters from glass to glass by 0.6 to 1.2 V, depending on the layer, so only the mean of many is a prediction. A state's shares are of its weight inside VASP's PAW spheres, and another division would give other shares.", "zero_of_the_shifts": "The blank only adds HfO₂ to HfO₂, which should shift nothing, yet its vacuum step lies 0.26 ± 0.05 V from that of the stack with no layer, for an unknown cause. So the zero of these shifts is unsure by about that much, and those from the blank were mostly more negative than the measured ones.", "threshold_shift_of_all_cells_V": {"mean": -0.373, "standard_error": 0.072, "cells": 128, "mean_from_the_stack_with_no_layer": -0.108}, "r2SCAN": {"vacuum_step_hafnia_less_silica_eV": -0.831, "slab_gap_eV": 4.352, "highest_filled_state_shares": {"Si": 0.0, "O": 0.92, "Hf": 0.08, "Lu": 0.0, "Gd": 0.0}, "lowest_empty_state_shares": {"Si": 0.0, "O": 0.14, "Hf": 0.85, "Lu": 0.0, "Gd": 0.0}, "threshold_shift_V": -1.101, "largest_force_left_eV_per_angstrom": 0.468, "dopants": {"Gd": {"effective_coordination_number": 5.18, "oxygen_bond_angstrom": 2.34, "share_of_its_oxygens_on_Si": 0.58, "share_of_its_oxygens_on_Hf": 0.42}, "Lu": {"effective_coordination_number": 5.62, "oxygen_bond_angstrom": 2.205, "share_of_its_oxygens_on_Si": 0.52, "share_of_its_oxygens_on_Hf": 0.56}}, "Si_O_Si_bridges": 38, "oxygens_on_one_Si": 19, "O_O_bonds": 0}, "structure_from_the_learned_potentials": {"cell_angstrom": [10.5, 10.5, 29.0], "elements": "Si O O O O Si Si O O O Si O Si O O Si Si O Si Si O O O O O O O Si O O Si O O O O O O O Si O Si Si O O Si O Si O O O O Si O O O O Si O O O Si O O Si O O Si O O Si Si Si O Hf Hf O O O O O O O O Hf O Hf O O O O O Hf O Hf O Hf O O O O O Hf Hf O O Hf Hf O O O O O Hf Hf O O O O Hf Hf O O O O Hf Hf O O O O Hf Hf O O Hf Hf O Hf Hf O O O Hf O Lu Gd O Lu O O O Lu Lu O O Gd Lu O O Lu O O O O", "tags": "00000101101101110010101010110010110000110110010101101101111000011010010022122212111111222121212112212111221211122211112212211211122222211221221111111111111111111111", "positions_angstrom": [[2.89, 8.423, 5.799], [7.888, 6.806, 6.147], [8.286, 2.009, 7.125], [9.665, 8.575, 5.651], [4.387, 8.602, 5.224], [7.487, 0.763, 13.578], [6.776, 9.222, 8.68], [4.013, 3.307, 9.883], [3.844, 6.1, 17.327], [8.072, 8.752, 7.816], [2.498, 5.582, 14.215], [9.694, 7.794, 9.993], [1.938, 3.24, 6.866], [7.329, 0.157, 9.286], [6.96, 5.604, 13.625], [9.274, 6.194, 9.875], [1.843, 8.073, 8.34], [3.144, 2.26, 6.386], [5.81, 9.116, 11.521], [1.388, 6.0, 6.341], [6.231, 2.163, 10.527], [4.971, 0.527, 5.634], [0.868, 5.755, 14.048], [1.742, 9.541, 5.442], [0.298, 5.884, 10.734], [8.966, 5.626, 8.335], [8.132, 5.752, 10.931], [8.258, 5.738, 12.622], [0.643, 9.047, 7.799], [0.4, 2.81, 6.562], [10.403, 1.436, 10.242], [2.182, 4.626, 6.103], [0.998, 8.256, 12.249], [6.991, 2.238, 13.861], [7.006, 9.18, 5.389], [5.868, 2.868, 6.078], [1.496, 6.551, 7.872], [10.315, 5.756, 6.043], [0.59, 7.582, 10.87], [6.307, 8.513, 10.058], [8.16, 8.385, 6.222], [7.423, 1.088, 10.584], [7.009, 0.129, 11.924], [10.125, 0.452, 6.171], [8.85, 5.644, 6.712], [2.699, 1.056, 9.801], [0.329, 9.528, 6.261], [1.897, 8.132, 9.947], [4.987, 1.571, 8.137], [8.88, 1.783, 10.764], [2.525, 4.63, 15.669], [9.874, 1.693, 7.143], [0.431, 0.122, 10.939], [7.262, 8.429, 18.041], [2.157, 7.042, 5.363], [4.34, 9.706, 11.382], [5.47, 10.42, 15.615], [0.989, 2.749, 10.633], [9.127, 4.424, 12.959], [5.635, 9.435, 7.553], [4.702, 1.822, 6.545], [6.578, 3.609, 8.44], [3.113, 8.473, 7.416], [3.898, 4.621, 16.651], [5.274, 8.816, 16.016], [1.97, 3.516, 8.451], [2.494, 2.644, 9.718], [10.328, 1.296, 8.628], [8.047, 4.34, 6.248], [5.418, 2.716, 9.246], [7.188, 3.207, 6.97], [5.518, 9.542, 5.94], [3.517, 1.971, 21.949], [0.017, 0.501, 23.342], [2.402, 10.34, 11.393], [7.013, 1.97, 21.953], [5.262, 4.458, 23.719], [5.268, 6.899, 23.77], [5.285, 8.878, 19.82], [5.269, 9.708, 23.715], [1.528, 0.175, 19.218], [2.527, 1.137, 12.752], [8.749, 8.56, 20.242], [3.347, 9.7, 19.589], [5.87, 1.037, 16.683], [10.463, 4.401, 19.63], [0.014, 4.498, 21.762], [0.011, 7.222, 21.956], [0.022, 9.75, 21.758], [9.201, 0.182, 18.777], [1.77, 9.705, 23.713], [5.427, 7.477, 17.813], [3.514, 4.499, 21.763], [1.766, 7.141, 17.976], [0.015, 1.973, 21.956], [7.028, 4.645, 19.649], [1.821, 8.248, 20.023], [3.515, 7.22, 21.959], [8.763, 4.458, 23.717], [8.798, 5.64, 19.065], [7.019, 7.218, 21.95], [0.027, 1.031, 14.981], [8.619, 6.868, 17.276], [10.433, 3.0, 18.143], [1.769, 1.646, 23.765], [3.518, 0.5, 23.34], [5.39, 2.216, 18.331], [8.761, 6.902, 23.777], [9.055, 5.142, 16.206], [3.931, 0.968, 18.912], [8.75, 3.201, 20.058], [3.521, 9.744, 21.758], [7.015, 5.752, 23.346], [8.763, 3.088, 22.244], [3.721, 3.397, 17.716], [3.391, 8.567, 17.861], [9.163, 1.984, 16.199], [1.052, 5.3, 18.125], [7.014, 0.503, 23.344], [8.765, 8.338, 22.241], [5.517, 3.278, 20.052], [1.763, 4.454, 23.718], [8.769, 9.711, 23.709], [6.696, 6.499, 16.474], [8.628, 2.021, 18.186], [1.764, 8.336, 22.241], [1.078, 9.814, 14.845], [8.86, 7.177, 13.093], [4.013, 0.289, 14.998], [5.263, 1.651, 23.772], [5.264, 3.09, 22.244], [5.268, 8.336, 22.243], [1.759, 6.897, 23.771], [7.016, 9.748, 21.761], [0.01, 5.75, 23.347], [7.218, 9.683, 19.59], [2.786, 4.36, 13.164], [1.766, 3.088, 22.242], [3.512, 5.75, 23.349], [7.08, 3.447, 17.848], [8.763, 1.651, 23.771], [7.016, 4.496, 21.762], [10.498, 9.386, 19.591], [0.644, 2.75, 14.122], [3.008, 8.781, 15.424], [3.012, 2.339, 14.447], [5.041, 4.114, 15.642], [0.331, 3.995, 16.166], [3.299, 6.958, 14.285], [1.587, 3.283, 20.142], [9.058, 0.464, 13.706], [0.057, 7.847, 14.298], [7.024, 7.67, 14.529], [6.099, 8.176, 12.717], [1.587, 1.925, 16.261], [7.207, 4.051, 15.191], [2.033, 2.099, 18.442], [8.894, 8.001, 15.655], [1.437, 7.476, 16.124], [0.614, 4.146, 12.473], [5.923, 6.159, 19.189], [6.694, 10.183, 14.521], [6.906, 1.081, 19.12], [10.384, 7.921, 18.208]]}, "structure_after_r2SCAN": {"cell_angstrom": [10.5, 10.5, 29.0], "elements": "Si O O O O Si Si O O O Si O Si O O Si Si O Si Si O O O O O O O Si O O Si O O O O O O O Si O Si Si O O Si O Si O O O O Si O O O O Si O O O Si O O Si O O Si O O Si Si Si O Hf Hf O O O O O O O O Hf O Hf O O O O O Hf O Hf O Hf O O O O O Hf Hf O O Hf Hf O O O O O Hf Hf O O O O Hf Hf O O O O Hf Hf O O O O Hf Hf O O Hf Hf O Hf Hf O O O Hf O Lu Gd O Lu O O O Lu Lu O O Gd Lu O O Lu O O O O", "tags": "00000101101101110010101010110010110000110110010101101101111000011010010022122212111111222121212112212111221211122211112212211211122222211221221111111111111111111111", "positions_angstrom": [[2.89, 8.423, 5.799], [7.888, 6.806, 6.147], [8.286, 2.009, 7.125], [9.665, 8.575, 5.651], [4.387, 8.602, 5.224], [7.767, 0.397, 13.446], [6.776, 9.222, 8.68], [4.017, 3.267, 9.871], [4.035, 5.555, 17.107], [8.072, 8.752, 7.816], [2.692, 5.14, 13.941], [9.711, 7.761, 9.997], [1.938, 3.24, 6.866], [7.312, 0.162, 9.244], [6.973, 5.411, 13.392], [9.307, 6.159, 9.841], [1.843, 8.073, 8.34], [3.144, 2.26, 6.386], [5.808, 9.009, 11.497], [1.388, 6.0, 6.341], [6.251, 2.122, 10.54], [4.971, 0.527, 5.634], [1.086, 5.455, 13.739], [1.742, 9.541, 5.442], [0.318, 5.815, 10.652], [8.966, 5.626, 8.335], [8.117, 5.638, 10.786], [8.288, 5.538, 12.435], [0.643, 9.047, 7.799], [0.4, 2.81, 6.562], [10.41, 1.309, 10.225], [2.182, 4.626, 6.103], [1.1, 8.139, 12.219], [7.271, 1.87, 13.716], [7.006, 9.18, 5.389], [5.868, 2.868, 6.078], [1.496, 6.551, 7.872], [10.315, 5.756, 6.043], [0.61, 7.492, 10.848], [6.299, 8.464, 10.016], [8.16, 8.385, 6.222], [7.424, 1.018, 10.586], [7.036, -0.053, 11.843], [10.125, 0.452, 6.171], [8.85, 5.644, 6.712], [2.752, 0.992, 9.894], [0.329, 9.528, 6.261], [1.921, 8.106, 9.942], [4.987, 1.571, 8.137], [8.906, 1.65, 10.795], [2.669, 4.192, 15.404], [9.874, 1.693, 7.143], [0.453, -0.06, 10.783], [7.455, 7.846, 17.749], [2.157, 7.042, 5.363], [4.33, 9.626, 11.385], [5.599, 9.946, 15.252], [0.99, 2.614, 10.6], [9.111, 4.197, 12.756], [5.635, 9.435, 7.553], [4.702, 1.822, 6.545], [6.578, 3.609, 8.44], [3.113, 8.473, 7.416], [4.041, 4.108, 16.385], [5.477, 8.365, 15.75], [1.97, 3.516, 8.451], [2.509, 2.572, 9.702], [10.328, 1.296, 8.628], [8.047, 4.34, 6.248], [5.438, 2.698, 9.259], [7.188, 3.207, 6.97], [5.518, 9.542, 5.94], [3.738, 1.295, 21.569], [0.237, -0.176, 22.962], [2.344, 10.096, 11.378], [7.233, 1.294, 21.573], [5.482, 3.782, 23.339], [5.488, 6.223, 23.39], [5.483, 8.234, 19.445], [5.489, 9.031, 23.335], [1.722, -0.477, 18.778], [2.141, 0.702, 12.91], [8.96, 7.885, 19.878], [3.555, 9.115, 19.229], [5.745, 0.698, 16.22], [10.672, 3.752, 19.283], [0.234, 3.822, 21.382], [0.232, 6.546, 21.576], [0.242, 9.073, 21.378], [9.355, -0.394, 18.669], [1.99, 9.028, 23.333], [5.622, 6.913, 17.564], [3.734, 3.823, 21.383], [1.991, 6.559, 17.688], [0.235, 1.297, 21.576], [7.278, 3.998, 19.296], [2.042, 7.638, 19.673], [3.735, 6.543, 21.579], [8.983, 3.782, 23.337], [9.026, 5.007, 18.771], [7.24, 6.542, 21.57], [0.373, 0.546, 14.596], [8.807, 6.332, 17.058], [10.614, 2.414, 17.76], [1.989, 0.97, 23.385], [3.738, -0.176, 22.96], [5.544, 1.659, 17.988], [8.981, 6.226, 23.397], [9.279, 4.659, 15.955], [4.106, 0.395, 18.589], [8.962, 2.548, 19.708], [3.741, 9.068, 21.378], [7.236, 5.076, 22.966], [8.984, 2.412, 21.864], [3.863, 2.85, 17.403], [3.596, 8.008, 17.515], [9.463, 0.999, 15.988], [1.279, 4.723, 17.865], [7.234, -0.174, 22.964], [8.985, 7.662, 21.861], [5.75, 2.644, 19.716], [1.983, 3.778, 23.338], [8.989, 9.035, 23.33], [6.871, 5.975, 16.175], [8.826, 1.356, 17.82], [1.985, 7.659, 21.861], [1.255, 9.257, 14.778], [8.967, 6.928, 12.935], [4.201, -0.322, 14.46], [5.483, 0.975, 23.392], [5.484, 2.414, 21.864], [5.488, 7.66, 21.863], [1.979, 6.221, 23.391], [7.236, 9.072, 21.381], [0.23, 5.074, 22.967], [7.452, 9.088, 19.271], [2.898, 3.883, 12.914], [1.986, 2.412, 21.862], [3.732, 5.074, 22.969], [7.304, 2.835, 17.508], [8.983, 0.975, 23.391], [7.236, 3.82, 21.382], [10.701, 8.765, 19.261], [0.531, 2.545, 14.03], [3.21, 8.239, 15.137], [3.359, 1.923, 14.287], [5.147, 3.623, 15.324], [0.551, 3.544, 15.944], [3.598, 6.448, 14.04], [1.775, 2.589, 19.77], [9.317, 0.026, 13.381], [0.197, 7.437, 14.206], [7.157, 7.351, 14.377], [6.105, 8.032, 12.662], [1.891, 1.44, 15.88], [7.368, 3.784, 14.899], [2.208, 1.458, 18.06], [9.045, 7.517, 15.497], [1.678, 6.903, 15.844], [0.605, 3.85, 12.423], [6.185, 5.522, 18.823], [7.003, 9.797, 14.391], [7.031, 0.393, 18.554], [10.591, 7.31, 17.889]]}, "run_times": ["melt and quench of 2 cells with the learned potential PET-MAD, 64 runs (164 atoms): 4,223 to 5,994 s each on 4 vCPUs (AMD EPYC).", "r²SCAN relaxation in VASP, 128 runs (164 atoms): 2,207 to 19,687 s each on 16 vCPUs (AMD EPYC, Intel Xeon).", "HSE06 single point in VASP, 4 runs (164 atoms): 1,446 to 2,193 s each on 16 vCPUs (AMD EPYC)."]}